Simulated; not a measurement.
{"formula": "LaNiZn", "space_group": "C2/m", "property": "Bader charges", "method": {"name": "r²SCAN, with Bader's analysis of the density", "program": "our DFT code", "known_error": "In our tests on over 100 crystals, our DFT code's and VASP's mean charges of an element differed by 0.01 e in the median, and by about 0.3 e at most, in perchlorates, where our DFT code's match a calculation with all the electrons."}, "notes": ["A Bader charge is not an oxidation state: in a salt it's usually smaller, and in an alloy it also counts how the atoms share the space.", "Our own script averages the atoms' charges, and gives any maximum of the density on a bond between two like atoms of a non-metal or metalloid to those atoms.", "Electrons between the atoms, as in an electride, count as an atom's unless the density has a maximum there."], "structure": {"cell": {"a": 10, "b": 4.069, "c": 7.069, "beta": 123.87}, "sites": [["La", "4i", 0.0656, 0, 0.3055], ["Ni", "4i", 0.3584, 0, 0.3188], ["Zn", "4i", 0.2995, 0, 0.9164]], "relaxed_in": "r²SCAN", "starting_structure": "a calculated one from the Alexandria database"}, "values": {"mean_charges_e": {"La": 1.27, "Ni": -0.86, "Zn": -0.4}, "mean_basin_volumes_Å3": {"La": 22.8, "Ni": 18.0, "Zn": 18.9}}, "ground_state": {"method": "r²SCAN", "program": "our DFT code", "energy_above_hull_meV_per_atom": 0, "magnetic_order": "none"}, "run_times": {"this_property": ["Our DFT code, r²SCAN single point with Bader charges (6 atoms, 720 k-points): 48 s on 4 vCPUs (Intel Xeon)."]}}